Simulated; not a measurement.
{"formula": "PbRuF6", "space_group": "P-1", "property": "effective masses", "method": {"name": "r²SCAN without spin–orbit coupling or phonons, as the bare bands' conductivity masses, averaged over each edge's carriers at 300 K", "program": "The DFT code and BoltzTraP2 26.3.1"}, "notes": ["A carrier's mass is the harmonic mean over directions.", "The distance to the next band is the least at one k-point, among the states within 0.1 eV of the edge.", "A density-of-states mass is that of one band with both spins which would hold as many carriers.", "Spin–orbit coupling on its heavy atoms can change the masses markedly.", "The moments are held in their order, which a real crystal may have lost at 300 K. Another order, even of nearly the same energy, can halve or double a heavy mass.", "Coordinates of k are in the reciprocal axes of the conventional cell.", "The remaining notes are on the crystal's structure and ground state.", "The magnetic orders were compared without spin–orbit coupling, which is strong on Ru, and can change which is lowest.", "r²SCAN can choose the wrong magnetic order, or give one to a crystal that really has none."], "caution": "Some of these results are doubtful; see the notes after them.", "values": {"electron_mass_mₑ": 9.5, "electron_masses_by_direction_mₑ": {"at 18° from c": 6.8, "at 25° from b": 10, "at 8° from the normal to the bc plane": 15}, "electron_density_of_states_mass_mₑ": 4.7, "effective_density_of_conduction_states_at_300_K_per_cm3": 2.5e+20, "conduction_bottom_at": "zone-boundary point k = (0.5, −0.5, 0)", "distance_to_the_next_conduction_band_of_its_spin_eV": 0.01, "distance_to_the_conduction_bottom_of_the_other_spin_eV": 1.2, "hole_mass_mₑ": 3.0, "hole_masses_by_direction_mₑ": {"at 19° from [011]": 1.6, "at 14° from a": 3.0, "at 9° from [01−1]": 39}, "hole_density_of_states_mass_mₑ": 3.3, "effective_density_of_valence_states_at_300_K_per_cm3": 1.5e+20, "valence_top_at": "zone-boundary point k = (0.5, 0, 0)", "distance_to_the_next_valence_band_of_its_spin_eV": 2.72, "distance_to_the_valence_top_of_the_other_spin_eV": 0.65}, "structure": {"cell": {"a": 4.724, "b": 5.551, "c": 5.619, "alpha": 96.33, "beta": 107.49, "gamma": 113.81}, "sites": [["Pb", "1a", 0, 0, 0], ["Ru", "1g", 0, 0.5, 0.5], ["F", "2i", 0.115, 0.2646, 0.6845], ["F", "2i", 0.2296, 0.4725, 0.2756], ["F", "2i", 0.3765, 0.8268, 0.7585]], "relaxed_in": "r²SCAN", "starting_structure": "a calculated one, made by putting other elements into a structure from the Materials Project or the Crystallography Open Database and relaxing it with the learned potential PET-OMat"}, "ground_state": {"method": "r²SCAN", "program": "dft", "energy_above_hull_meV_per_atom": 14, "magnetic_order": "ferromagnetic", "kind_of_order_is_decided_in_this_method": false}, "notes_on_the_results": {"notes": ["The gap of these bands, 0.49 eV, is well under HSE06's, 2.19, so their edges may be other states than the real ones, or have other shapes.", "The remaining notes are on the crystal's structure and ground state.", "The crystal's relaxation began in space group R-3 with 8 atoms in the primitive cell, and didn't keep that symmetry.", "The crystal lies 14 meV per atom above another structure of this formula, one from Alexandria in space group C2.", "The magnetic order is undecided, since the lowest states are too close to rank with confidence.", "Without a U, the gap in r²SCAN of a compound with moments on an open d shell can be several times too narrow."], "on_the_method": {"known_error": "We have no test on magnets or on bands as narrow as its electrons' and holes', whose masses depend strongly on the functional, and whose real carriers often hop as small polarons."}}, "run_times": {"this_property": ["r²SCAN single point with band energies, 6 runs (8 atoms, 336 k-points, spin-polarised): from 13 s (bands at 242 k-points) to 28 s (bands at 292 k-points) on 16 vCPUs, summing to 2.1 min.", "BoltzTraP2, band interpolation and Boltzmann transport (8 atoms, 3 bands, 552 irreducible k-points): 18 s on 4 vCPUs (AMD EPYC).", "Together these used 34 vCPU-minutes."]}}